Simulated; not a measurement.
{"formula": "IrVO5", "space_group": "C2/c", "property": "orbital make-up of the electronic states", "method": {"name": "r²SCAN, with Löwdin's projections of the states", "program": "our DFT code", "known_error": "In our tests on 61 crystals, our DFT code and VASP agreed within 0.05 eV on a centre and 1 point on a share nine times in ten, but another choice of orbitals often changes a share by 10 to 60% of itself, and typically moves a centre by 0.1 eV, or by 0.3 for an early metal's d and 0.7 for a metal's p."}, "notes": ["Our DFT code projects the states on free atoms' orbitals, made orthogonal by Löwdin's method, and our own script averages over energy, so counts and shares are approximate.", "A shell's centre is the mean energy of the middle 80% of its filled states, over all its element's atoms, and its marks are the means around their 10% and 90% points. Its count includes its share of the bonds, so a formally empty shell has one too.", "What a shell has below the lowest energy that is counted, as in the 2s bands of N, O and F, is left out, so its count can be short.", "Energies are from the Fermi level, and states are counted down to −12 eV. A shell may have gaps between its marks, so its centre is a mean and needn't be a level. Weight in a distant band can pull a mark far out, and the centre too.", "Densities of states are of both spins, and are converged to about 5%, except beside narrow peaks and in dips. Those at the Fermi level are averaged over about 0.1 eV, so beside a steep edge they take in its tail.", "The rest of the states lies in shells that aren't named, such as most elements' outer s, or in no orbital, as between the atoms. Most metals' empty p shells aren't projected on, so their neighbours' counts and shares take in part of that weight.", "These states are calculated without spin–orbit coupling, which would split Ir 5d.", "The remaining notes are on the crystal's structure and ground state.", "Without a U, r²SCAN can turn an insulating oxide or halide with moments into a metal.", "r²SCAN can give a metal moments that are too large, or that the real one lacks, and can choose the wrong order."], "caution": "The crystal's structure or ground state is in some doubt; see the notes after the results.", "values": {"filled_shells": {"Ir 5d": {"electrons_per_atom": 6.2, "centre_eV": -4.68, "lower_mark_eV": -7.5, "upper_mark_eV": -0.4}, "V 3d": {"electrons_per_atom": 3.0, "centre_eV": -4.13, "lower_mark_eV": -6.7, "upper_mark_eV": -1.6}, "O 2p": {"electrons_per_atom": 4.8, "centre_eV": -3.8, "lower_mark_eV": -6.9, "upper_mark_eV": -1.3}}, "states_at_the_fermi_level_per_eV_per_atom": 0.11, "mean_states_per_eV_per_atom_in_ranges_from_the_fermi_level": {"−1.5 to 0 eV": 0.4, "−0.3 to 0 eV": 0.49, "0 to 0.3 eV": 0.18, "0 to 1.5 eV": 0.19}, "shares_at_the_fermi_level_percent": {"O 2p": 50, "Ir 5d": 44, "V 3d": 4, "the rest": 2}, "states_at_the_fermi_level_per_eV_per_atom_of_its_element": {"Ir 5d": 0.34, "V 3d": 0.031, "O 2p": 0.077}}, "structure": {"cell": {"a": 7.637, "b": 7.628, "c": 7.215, "beta": 119.27}, "sites": [["Ir", "4a", 0, 0, 0], ["V", "4e", 0, 0.3844, 0.25], ["O", "4e", 0, 0.9535, 0.25], ["O", "8f", 0.0161, 0.2506, 0.4469], ["O", "8f", 0.2065, 0.4809, 0.844]], "relaxed_in": "r²SCAN", "starting_structure": "a calculated one from the Alexandria database"}, "ground_state": {"method": "r²SCAN", "program": "our DFT code", "energy_above_hull_meV_per_atom": 64, "magnetic_order": "antiferromagnetic"}, "notes_on_the_results": {"notes": ["Within 1.5 eV of the Fermi level the density of states, per eV and atom and averaged over about 0.1 eV, is highest (0.66) at −0.20 eV. It stays above half of that from −0.93 to −0.08 eV. Unaveraged, it is under 0.002, as in a gap or a very light band, from about +1.18 to +1.43 eV.", "The remaining notes are on the crystal's structure and ground state.", "Spin–orbit coupling takes the ground state's density of states at the Fermi level from 0.11 to 0.15 per eV per atom.", "The moments vanish in a run with spin–orbit coupling, so the magnetic order that is given may exist only without it."]}, "run_times": {"this_property": ["Our DFT code, r²SCAN single point with density of states (14 atoms, 294 k-points, 1,859-point k-mesh for the density of states, spin-polarised): 2.3 min on 16 vCPUs (AMD EPYC)."]}}